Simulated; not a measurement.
{"material": "amorphous Al₀.₅Ga₀.₅O₁.₂₉N₀.₁₄ on Si", "family": "amorphous insulators on silicon, germanium and other cubic channels", "design": {"channel": "Si", "host": "Ga", "guest": "Al", "share": 0.5, "nitrogen": 0.1}, "what": "one periodic stack of amorphous Al₀.₅Ga₀.₅O₁.₂₉N₀.₁₄ and Si(001), with two interfaces", "formula": "Al29Ga29N10O88Si88", "method": "A stack is periodic, with two abrupt interfaces on Si(001), and has no native oxide, interlayer, hydrogen or fixed charge. The insulator has just enough extra anions to take the electrons of the faces' cut bonds. The insulator was melted and quenched between the faces by the learned potential PET-MAD, with every mass set to 25 u, under restraints that keep the channel whole, its back bonds free of anions, the anions apart and the film unpolarised. Then r²SCAN relaxed it for up to about eight steps at one k-point, with the channel's inner planes held, and lined up the two sides by the potentials at their atoms. The insulator's edges are medians over 6 cells of the glass alone, which PET-MAD quenched and r²SCAN relaxed. They are from PBE0 with 1/ε∞ of exact exchange, in one snapshot of PET-MAD's zero-point and 300 K vibrations. The channel's edges are HSE06's at r²SCAN's lattice, with the valence edge raised as spin–orbit coupling raises r²SCAN's. The code is our DFT code, but for the channel's lattice and spin–orbit shift and the glass's ε∞, which are VASP's.", "check_against_measurements": {"summary": "This method failed its check, against internal photoemission from one group on 12 channels and photoemission from seven groups on silicon. Between channels, a change in the insulator's conduction edge over the channel's valence edge was 0.68 eV off (root mean square), where 0.5 was allowed and predicting no change gives 0.70. A change of insulator was 0.69 eV off for electrons, against 0.64, and 0.87 for holes, against 0.92. Without silica, both were about twice as far off as predicting no change. Against internal photoemission, the conduction edges of insulators other than silica lay 0.5 eV too low on silicon, on average, and 0.5 eV too high on germanium. Barriers for holes were 0.7 eV too high on average, and Al₂O₃'s and HfO₂'s on silicon 0.9 to 2.3 eV too high. Nine of the alloy channels weren't compared, SiGe among them. The channel's gap, which the barrier for electrons subtracts, is unchecked, as are the density, the permittivity and the bonds.", "properties": {}}, "caveats": ["The potential feels no long-range field, and it sets where the ions near the interface end up, and so the interface's dipole. Melting eight pairs again in r²SCAN moved their mean barriers by up to 0.7 eV, and the standard errors leave that out.", "A stack has a gap if r²SCAN gives it over 0.3 eV at its one k-point. The others are averaged in, and the mean is unsound if they are the majority.", "By our own rule, a cell is partly crystallised if its cations' strongest Bragg peak is over half a perfect crystal's. Glassy ones have 0.15 to 0.4 of it, and some lie between.", "The hybrid's gaps of these glasses can miss those of real films by about 2 eV either way. Silica's is 9.9 eV against a measured 8.9 (Afanas'ev and Stesmans, 2000)."], "against_photoemission": "This very pair wasn't compared. In the check's Al₂O₃ on Si, the insulator's conduction edge over the channel's valence edge is 1.37 eV below the median of 4 series of measurements (whose values span 0.6 eV), and the barrier for holes is 1.87 eV above the median of 6 series of measurements (whose values span 1.0 eV). In the check's Al₂Hf₂O₇ on Si, the insulator's conduction edge over the channel's valence edge is 0.76 eV below one group's measured value, and the barrier for holes is 1.77 eV above one group's measured value. In the check's AlLaO₃ on Si, the insulator's conduction edge over the channel's valence edge is within 0.1 eV of one group's measured value, and the barrier for holes is 0.36 eV above what follows from that group's gap of the insulator. Nitrogen moves the valence edge, and this design may miss by another amount.", "this_stack": {"electron_barrier_ev": 1.285, "hole_barrier_ev": 2.916, "r2scan_gap_at_one_k_point_ev": 0.452}, "mean_of_all_stacks": {"electron_barrier_ev": null, "hole_barrier_ev": null, "percent_with_a_gap": 30.0}, "partly_crystallised": false, "strongest_bragg_peak_of_the_cations": 0.225, "mean_atom_of_the_channel_faces": {"bonds_to_insulator_anions": 2.062, "bonds_to_insulator_cations": 0.0, "bonds_along_the_face": 0.0, "share_with_under_four_bonds": 0.062}, "largest_force_left_ev_angstrom": 0.049, "quench_ps": 15.3, "structure_from_learned_potential": {"lattice_angstrom": [[10.88, 0.0, 0.0], [0.0, 10.88, 0.0], [0.0, 0.0, 31.34]], "sites_fractional": [["Si", 0.0156, 0.0196, 0.4373], ["Si", 0.2226, 0.2302, 0.4381], ["Si", 0.9322, 0.4619, 0.4477], ["Si", 0.2758, 0.7609, 0.425], ["Si", 0.4701, 0.9791, 0.4375], ["Si", 0.754, 0.2556, 0.4317], ["Si", 0.5265, 0.5092, 0.4291], ["Si", 0.7218, 0.7356, 0.4332], ["Si", 0.104, 0.373, 0.3973], ["Si", 0.3644, 0.1233, 0.3927], ["Si", 0.1221, 0.8773, 0.3913], ["Si", 0.3794, 0.6147, 0.3852], ["Si", 0.6228, 0.363, 0.3861], ["Si", 0.884, 0.1304, 0.39], ["Si", 0.6227, 0.887, 0.3914], ["Si", 0.8744, 0.6213, 0.3955], ["Si", 0.0028, 0.2529, 0.3464], ["Si", 0.2472, 0.9987, 0.347], ["Si", 0.9982, 0.7463, 0.3497], ["Si", 0.2386, 0.4918, 0.3492], ["Si", 0.4909, 0.2423, 0.3468], ["Si", 0.7531, 0.0047, 0.3483], ["Si", 0.5042, 0.7528, 0.3464], ["Si", 0.7512, 0.4999, 0.3479], ["Si", 0.125, 0.125, 0.3038], ["Si", 0.375, 0.375, 0.3038], ["Si", 0.125, 0.625, 0.3038], ["Si", 0.375, 0.875, 0.3038], ["Si", 0.625, 0.125, 0.3038], ["Si", 0.875, 0.375, 0.3038], ["Si", 0.625, 0.625, 0.3038], ["Si", 0.875, 0.875, 0.3038], ["Si", 0.0, 0.0, 0.2604], ["Si", 0.25, 0.25, 0.2604], ["Si", 0.0, 0.5, 0.2604], ["Si", 0.25, 0.75, 0.2604], ["Si", 0.5, 0.0, 0.2604], ["Si", 0.75, 0.25, 0.2604], ["Si", 0.5, 0.5, 0.2604], ["Si", 0.75, 0.75, 0.2604], ["Si", 0.125, 0.375, 0.217], ["Si", 0.375, 0.125, 0.217], ["Si", 0.125, 0.875, 0.217], ["Si", 0.375, 0.625, 0.217], ["Si", 0.625, 0.375, 0.217], ["Si", 0.875, 0.125, 0.217], ["Si", 0.625, 0.875, 0.217], ["Si", 0.875, 0.625, 0.217], ["Si", 0.0, 0.25, 0.1736], ["Si", 0.25, 0.0, 0.1736], ["Si", 0.0, 0.75, 0.1736], ["Si", 0.25, 0.5, 0.1736], ["Si", 0.5, 0.25, 0.1736], ["Si", 0.75, 0.0, 0.1736], ["Si", 0.5, 0.75, 0.1736], ["Si", 0.75, 0.5, 0.1736], ["Si", 0.125, 0.125, 0.1302], ["Si", 0.375, 0.375, 0.1302], ["Si", 0.125, 0.625, 0.1302], ["Si", 0.375, 0.875, 0.1302], ["Si", 0.625, 0.125, 0.1302], ["Si", 0.875, 0.375, 0.1302], ["Si", 0.625, 0.625, 0.1302], ["Si", 0.875, 0.875, 0.1302], ["Si", 0.0114, 0.9946, 0.0851], ["Si", 0.2513, 0.2489, 0.0847], ["Si", 0.0059, 0.4978, 0.0877], ["Si", 0.2559, 0.7478, 0.0826], ["Si", 0.504, 0.9954, 0.0861], ["Si", 0.7489, 0.249, 0.0886], ["Si", 0.4958, 0.5043, 0.084], ["Si", 0.7517, 0.7461, 0.0863], ["Si", 0.1322, 0.3846, 0.0414], ["Si", 0.3751, 0.1146, 0.043], ["Si", 0.1339, 0.8707, 0.0365], ["Si", 0.3793, 0.6268, 0.0337], ["Si", 0.6249, 0.3719, 0.0456], ["Si", 0.8811, 0.1289, 0.0477], ["Si", 0.632, 0.8725, 0.0413], ["Si", 0.8824, 0.6207, 0.0451], ["Si", 0.9875, 0.2665, 0.004], ["Si", 0.2906, 0.9707, 0.9905], ["Si", 0.9872, 0.746, 0.9946], ["Si", 0.2093, 0.5362, 0.9888], ["Si", 0.5122, 0.2334, 0.0032], ["Si", 0.7919, 0.9788, 0.0046], ["Si", 0.5106, 0.7673, 0.9892], ["Si", 0.7811, 0.4665, 0.0051], ["Al", 0.8427, 0.6145, 0.6824], ["O", 0.2632, 0.5228, 0.5284], ["Ga", 0.8661, 0.3211, 0.7097], ["Ga", 0.6815, 0.6169, 0.6033], ["O", 0.0133, 0.0187, 0.8972], ["Al", 0.7097, 0.6028, 0.8339], ["O", 0.2568, 0.1915, 0.8017], ["O", 0.8344, 0.6523, 0.6246], ["Al", 0.2572, 0.7856, 0.848], ["Ga", 0.5024, 0.2662, 0.5881], ["O", 0.6429, 0.2994, 0.6208], ["Al", 0.9075, 0.2329, 0.8018], ["O", 0.3485, 0.6781, 0.6317], ["Al", 0.4694, 0.4725, 0.8541], ["Ga", 0.6261, 0.0999, 0.5094], ["O", 0.0169, 0.5191, 0.8853], ["O", 0.1216, 0.1215, 0.4532], ["O", 0.2812, 0.2004, 0.7034], ["Al", 0.691, 0.3158, 0.8565], ["O", 0.1005, 0.7939, 0.62], ["O", 0.8227, 0.36, 0.5561], ["O", 0.5442, 0.015, 0.9098], ["O", 0.062, 0.5382, 0.5753], ["O", 0.4372, 0.5899, 0.7213], ["O", 0.3058, 0.2984, 0.4732], ["Al", 0.6362, 0.844, 0.6578], ["Ga", 0.3231, 0.3377, 0.9271], ["O", 0.0274, 0.3476, 0.7998], ["O", 0.3753, 0.8631, 0.4416], ["Ga", 0.9852, 0.0024, 0.7444], ["O", 0.7609, 0.8117, 0.7803], ["O", 0.1065, 0.3017, 0.5537], ["O", 0.6964, 0.147, 0.4597], ["O", 0.4338, 0.7129, 0.5335], ["Ga", 0.8197, 0.9817, 0.591], ["N", 0.2398, 0.4806, 0.9394], ["O", 0.6579, 0.2089, 0.8956], ["O", 0.7223, 0.9906, 0.5407], ["Al", 0.6486, 0.7394, 0.7482], ["O", 0.2153, 0.4079, 0.6349], ["Al", 0.2665, 0.681, 0.5169], ["Ga", 0.0182, 0.9523, 0.8368], ["O", 0.5084, 0.9208, 0.6768], ["N", 0.0353, 0.3306, 0.709], ["N", 0.0226, 0.5677, 0.6673], ["O", 0.5852, 0.3605, 0.732], ["O", 0.6588, 0.0684, 0.7315], ["Al", 0.5319, 0.5002, 0.7556], ["Ga", 0.951, 0.4569, 0.8376], ["Ga", 0.6152, 0.3905, 0.6716], ["N", 0.2689, 0.027, 0.9404], ["Ga", 0.826, 0.8757, 0.5101], ["O", 0.7887, 0.6198, 0.8852], ["Al", 0.5697, 0.1058, 0.8559], ["O", 0.616, 0.7373, 0.8488], ["Ga", 0.1479, 0.0879, 0.6965], ["O", 0.3994, 0.8684, 0.9798], ["Al", 0.2682, 0.0447, 0.6145], ["Al", 0.0625, 0.4066, 0.6578], ["Ga", 0.4993, 0.9928, 0.7301], ["O", 0.1727, 0.7908, 0.5361], ["Ga", 0.955, 0.6847, 0.8884], ["O", 0.1262, 0.5613, 0.7626], ["O", 0.5841, 0.5435, 0.6435], ["O", 0.7257, 0.5309, 0.9641], ["O", 0.8801, 0.3626, 0.9882], ["Al", 0.6285, 0.2129, 0.7606], ["O", 0.9273, 0.6924, 0.7249], ["N", 0.9114, 0.7534, 0.9433], ["O", 0.414, 0.5969, 0.8811], ["O", 0.7573, 0.9511, 0.6446], ["N", 0.587, 0.7382, 0.9426], ["Al", 0.3027, 0.0342, 0.8089], ["O", 0.1986, 0.2446, 0.8931], ["Ga", 0.1302, 0.1142, 0.9241], ["Ga", 0.2132, 0.4294, 0.5753], ["O", 0.4086, 0.0638, 0.8501], ["Al", 0.1814, 0.546, 0.8893], ["O", 0.1631, 0.1763, 0.6375], ["O", 0.1349, 0.0359, 0.5776], ["O", 0.7997, 0.2561, 0.7607], ["O", 0.9027, 0.8803, 0.0073], ["O", 0.8989, 0.1286, 0.5909], ["O", 0.1479, 0.7026, 0.8763], ["O", 0.5947, 0.2495, 0.5362], ["Ga", 0.7315, 0.8633, 0.8367], ["O", 0.9957, 0.4978, 0.492], ["O", 0.0468, 0.1904, 0.966], ["O", 0.4348, 0.486, 0.7998], ["O", 0.3304, 0.9593, 0.7597], ["N", 0.8025, 0.3775, 0.4625], ["O", 0.514, 0.8247, 0.7543], ["O", 0.4975, 0.0181, 0.4861], ["Ga", 0.5834, 0.6504, 0.5093], ["Ga", 0.0933, 0.6505, 0.7131], ["Ga", 0.42, 0.554, 0.6638], ["O", 0.6224, 0.1435, 0.9867], ["Ga", 0.3818, 0.4124, 0.5076], ["O", 0.2372, 0.6725, 0.4629], ["O", 0.022, 0.863, 0.7799], ["O", 0.3842, 0.3661, 0.565], ["Al", 0.3049, 0.2737, 0.6527], ["O", 0.4326, 0.3792, 0.6624], ["O", 0.9228, 0.8706, 0.5615], ["Ga", 0.9782, 0.419, 0.5441], ["O", 0.222, 0.4618, 0.8403], ["O", 0.8715, 0.5887, 0.8107], ["Ga", 0.3461, 0.7868, 0.7496], ["O", 0.9718, 0.0864, 0.8008], ["O", 0.6638, 0.552, 0.5498], ["O", 0.2687, 0.3897, 0.7579], ["O", 0.2967, 0.7036, 0.7994], ["N", 0.7189, 0.7553, 0.4874], ["Al", 0.6563, 0.0982, 0.9358], ["O", 0.618, 0.6283, 0.4274], ["O", 0.8479, 0.3195, 0.8461], ["O", 0.3868, 0.1657, 0.616], ["O", 0.9346, 0.9498, 0.4728], ["O", 0.6002, 0.7726, 0.6065], ["O", 0.6322, 0.4652, 0.8526], ["Al", 0.9006, 0.9131, 0.9174], ["O", 0.2308, 0.7509, 0.705], ["Al", 0.2615, 0.2986, 0.8452], ["O", 0.4685, 0.1549, 0.7563], ["O", 0.7871, 0.0019, 0.9488], ["O", 0.6844, 0.0159, 0.8352], ["O", 0.405, 0.3334, 0.8722], ["Al", 0.5036, 0.7267, 0.8913], ["O", 0.7791, 0.459, 0.6881], ["Ga", 0.9118, 0.7348, 0.7805], ["N", 0.8947, 0.8427, 0.8608], ["Al", 0.7426, 0.6661, 0.9367], ["O", 0.1017, 0.6395, 0.9814], ["Al", 0.0906, 0.88, 0.5697], ["Al", 0.3889, 0.9841, 0.9018], ["O", 0.2324, 0.9698, 0.6648], ["O", 0.972, 0.3281, 0.6203], ["O", 0.1953, 0.9363, 0.836], ["Al", 0.3348, 0.2424, 0.7531], ["O", 0.3824, 0.833, 0.8806], ["O", 0.4391, 0.2906, 0.9633], ["Ga", 0.8139, 0.2685, 0.6123], ["Ga", 0.0122, 0.6482, 0.6152], ["Al", 0.0574, 0.1861, 0.5929], ["O", 0.6488, 0.596, 0.7757], ["Ga", 0.6951, 0.3958, 0.517], ["Al", 0.1059, 0.3983, 0.7536], ["N", 0.527, 0.4856, 0.4843], ["O", 0.6072, 0.2342, 0.8174], ["Ga", 0.7996, 0.0482, 0.6976], ["O", 0.3326, 0.8953, 0.6017], ["Ga", 0.4363, 0.7724, 0.589], ["Al", 0.2771, 0.5355, 0.7904], ["O", 0.8029, 0.2055, 0.672], ["O", 0.7014, 0.7296, 0.694], ["Al", 0.2487, 0.8131, 0.649]]}, "structure_after_r2scan": {"lattice_angstrom": [[10.88, 0.0, 0.0], [0.0, 10.88, 0.0], [0.0, 0.0, 31.34]], "sites_fractional": [["Si", 0.0134, 0.0196, 0.4382], ["Si", 0.2208, 0.2287, 0.4397], ["Si", 0.931, 0.4634, 0.4491], ["Si", 0.2734, 0.7604, 0.4259], ["Si", 0.4677, 0.9781, 0.4385], ["Si", 0.7523, 0.2558, 0.4324], ["Si", 0.5235, 0.5107, 0.4302], ["Si", 0.7187, 0.735, 0.4351], ["Si", 0.1045, 0.3744, 0.3978], ["Si", 0.364, 0.1238, 0.3931], ["Si", 0.1197, 0.8773, 0.3921], ["Si", 0.3769, 0.6156, 0.3854], ["Si", 0.62, 0.3644, 0.3869], ["Si", 0.8817, 0.1297, 0.3906], ["Si", 0.6213, 0.8861, 0.3915], ["Si", 0.8733, 0.6212, 0.3959], ["Si", 0.0021, 0.2524, 0.3474], ["Si", 0.2463, 0.9983, 0.3479], ["Si", 0.9976, 0.7464, 0.3498], ["Si", 0.2388, 0.4913, 0.3492], ["Si", 0.4908, 0.2423, 0.3471], ["Si", 0.7523, 0.004, 0.3485], ["Si", 0.5034, 0.7517, 0.347], ["Si", 0.75, 0.4992, 0.3486], ["Si", 0.125, 0.125, 0.3038], ["Si", 0.375, 0.375, 0.3038], ["Si", 0.125, 0.625, 0.3038], ["Si", 0.375, 0.875, 0.3038], ["Si", 0.625, 0.125, 0.3038], ["Si", 0.875, 0.375, 0.3038], ["Si", 0.625, 0.625, 0.3038], ["Si", 0.875, 0.875, 0.3038], ["Si", 0.0, 0.0, 0.2604], ["Si", 0.25, 0.25, 0.2604], ["Si", 0.0, 0.5, 0.2604], ["Si", 0.25, 0.75, 0.2604], ["Si", 0.5, 0.0, 0.2604], ["Si", 0.75, 0.25, 0.2604], ["Si", 0.5, 0.5, 0.2604], ["Si", 0.75, 0.75, 0.2604], ["Si", 0.125, 0.375, 0.217], ["Si", 0.375, 0.125, 0.217], ["Si", 0.125, 0.875, 0.217], ["Si", 0.375, 0.625, 0.217], ["Si", 0.625, 0.375, 0.217], ["Si", 0.875, 0.125, 0.217], ["Si", 0.625, 0.875, 0.217], ["Si", 0.875, 0.625, 0.217], ["Si", 0.0, 0.25, 0.1736], ["Si", 0.25, 0.0, 0.1736], ["Si", 0.0, 0.75, 0.1736], ["Si", 0.25, 0.5, 0.1736], ["Si", 0.5, 0.25, 0.1736], ["Si", 0.75, 0.0, 0.1736], ["Si", 0.5, 0.75, 0.1736], ["Si", 0.75, 0.5, 0.1736], ["Si", 0.125, 0.125, 0.1302], ["Si", 0.375, 0.375, 0.1302], ["Si", 0.125, 0.625, 0.1302], ["Si", 0.375, 0.875, 0.1302], ["Si", 0.625, 0.125, 0.1302], ["Si", 0.875, 0.375, 0.1302], ["Si", 0.625, 0.625, 0.1302], ["Si", 0.875, 0.875, 0.1302], ["Si", 0.0055, 0.003, 0.0876], ["Si", 0.2475, 0.253, 0.085], ["Si", 0.0037, 0.4991, 0.0877], ["Si", 0.2574, 0.7492, 0.0834], ["Si", 0.5079, 0.9935, 0.0859], ["Si", 0.7454, 0.2492, 0.0885], ["Si", 0.4933, 0.5053, 0.0841], ["Si", 0.7508, 0.7456, 0.0867], ["Si", 0.1282, 0.3892, 0.0403], ["Si", 0.3682, 0.1104, 0.0458], ["Si", 0.1563, 0.9068, 0.0444], ["Si", 0.378, 0.6308, 0.0334], ["Si", 0.6153, 0.3676, 0.0455], ["Si", 0.879, 0.1303, 0.0475], ["Si", 0.6392, 0.8705, 0.0397], ["Si", 0.8688, 0.6112, 0.0453], ["Si", 0.9841, 0.2682, 0.0045], ["Si", 0.2911, 0.9757, 0.9898], ["Si", 0.9599, 0.7266, 0.9908], ["Si", 0.2031, 0.5506, 0.9915], ["Si", 0.4998, 0.2318, 0.0036], ["Si", 0.8122, 0.967, 0.0059], ["Si", 0.5079, 0.7688, 0.9901], ["Si", 0.7692, 0.4588, 0.0047], ["Al", 0.8359, 0.6151, 0.6826], ["O", 0.2582, 0.5223, 0.5291], ["Ga", 0.8577, 0.3226, 0.7106], ["Ga", 0.6749, 0.6184, 0.6042], ["O", 0.0098, 0.0139, 0.8984], ["Al", 0.6976, 0.6016, 0.8329], ["O", 0.2493, 0.1959, 0.8035], ["O", 0.828, 0.6536, 0.6252], ["Al", 0.2477, 0.7905, 0.8481], ["Ga", 0.4969, 0.2667, 0.589], ["O", 0.637, 0.3003, 0.6214], ["Al", 0.899, 0.2345, 0.8026], ["O", 0.3426, 0.679, 0.6323], ["Al", 0.4584, 0.4737, 0.8552], ["Ga", 0.623, 0.1014, 0.5103], ["O", 0.0068, 0.5231, 0.8854], ["O", 0.1196, 0.121, 0.4542], ["O", 0.2786, 0.2019, 0.7045], ["Al", 0.6834, 0.317, 0.8585], ["O", 0.0944, 0.7941, 0.6213], ["O", 0.8181, 0.3593, 0.5566], ["O", 0.5419, 0.0119, 0.9104], ["O", 0.057, 0.5371, 0.5765], ["O", 0.4292, 0.5904, 0.7216], ["O", 0.3021, 0.2949, 0.4756], ["Al", 0.6287, 0.8453, 0.6585], ["Ga", 0.307, 0.3485, 0.9292], ["O", 0.0192, 0.3492, 0.8005], ["O", 0.3729, 0.8628, 0.4422], ["Ga", 0.9781, 0.0064, 0.7437], ["O", 0.7507, 0.81, 0.7804], ["O", 0.102, 0.3006, 0.5551], ["O", 0.6949, 0.1486, 0.461], ["O", 0.428, 0.7122, 0.5341], ["Ga", 0.8141, 0.981, 0.5923], ["N", 0.2227, 0.4937, 0.9415], ["O", 0.6554, 0.2069, 0.8975], ["O", 0.7183, 0.9921, 0.5417], ["Al", 0.638, 0.7386, 0.7482], ["O", 0.2093, 0.4082, 0.6362], ["Al", 0.2604, 0.6803, 0.5179], ["Ga", 0.0104, 0.9528, 0.8361], ["O", 0.5012, 0.921, 0.6781], ["N", 0.0269, 0.3304, 0.7099], ["N", 0.0146, 0.5663, 0.668], ["O", 0.5752, 0.3603, 0.7332], ["O", 0.649, 0.0727, 0.732], ["Al", 0.5209, 0.5, 0.7562], ["Ga", 0.9422, 0.4584, 0.8375], ["Ga", 0.6081, 0.391, 0.6722], ["N", 0.2665, 0.0315, 0.9406], ["Ga", 0.822, 0.8774, 0.5111], ["O", 0.7754, 0.6144, 0.8841], ["Al", 0.566, 0.106, 0.8567], ["O", 0.6061, 0.7374, 0.849], ["Ga", 0.148, 0.0867, 0.6986], ["O", 0.3981, 0.8729, 0.9822], ["Al", 0.2629, 0.0452, 0.6155], ["Al", 0.0556, 0.4055, 0.6586], ["Ga", 0.4911, 0.9947, 0.7311], ["O", 0.1667, 0.7893, 0.5375], ["Ga", 0.9372, 0.6836, 0.8852], ["O", 0.1168, 0.5635, 0.7633], ["O", 0.5773, 0.5441, 0.644], ["O", 0.7145, 0.5253, 0.9639], ["O", 0.8736, 0.3602, 0.9882], ["Al", 0.6196, 0.2146, 0.7621], ["O", 0.9202, 0.6967, 0.7239], ["N", 0.8896, 0.7457, 0.9421], ["O", 0.4033, 0.5981, 0.8822], ["O", 0.7496, 0.9524, 0.6458], ["N", 0.5765, 0.7364, 0.9427], ["Al", 0.2976, 0.0389, 0.8091], ["O", 0.1842, 0.2519, 0.895], ["Ga", 0.1242, 0.1151, 0.9242], ["Ga", 0.2083, 0.4293, 0.5763], ["O", 0.4043, 0.0661, 0.8508], ["Al", 0.1707, 0.5537, 0.8894], ["O", 0.1581, 0.1762, 0.639], ["O", 0.1283, 0.0353, 0.5792], ["O", 0.7904, 0.2591, 0.7619], ["O", 0.9405, 0.8762, 0.006], ["O", 0.8935, 0.1275, 0.5929], ["O", 0.1371, 0.7092, 0.8765], ["O", 0.5897, 0.2503, 0.5369], ["Ga", 0.7215, 0.8628, 0.8363], ["O", 0.9938, 0.4984, 0.4934], ["O", 0.0431, 0.1868, 0.9677], ["O", 0.4249, 0.4882, 0.8009], ["O", 0.3218, 0.9613, 0.7602], ["N", 0.8025, 0.3775, 0.4627], ["O", 0.5053, 0.8255, 0.7557], ["O", 0.4957, 0.0171, 0.4869], ["Ga", 0.5785, 0.6502, 0.5105], ["Ga", 0.086, 0.6509, 0.7131], ["Ga", 0.4134, 0.554, 0.6641], ["O", 0.6096, 0.1429, 0.9869], ["Ga", 0.3775, 0.413, 0.5087], ["O", 0.2341, 0.6726, 0.4638], ["O", 0.0125, 0.8653, 0.7806], ["O", 0.3802, 0.3679, 0.5662], ["Al", 0.2994, 0.274, 0.6535], ["O", 0.4269, 0.3793, 0.6631], ["O", 0.9173, 0.8703, 0.5627], ["Ga", 0.9741, 0.4177, 0.5452], ["O", 0.2119, 0.4661, 0.8414], ["O", 0.8639, 0.5926, 0.8112], ["Ga", 0.3376, 0.7889, 0.75], ["O", 0.9641, 0.0889, 0.8018], ["O", 0.6595, 0.5524, 0.5508], ["O", 0.2601, 0.3925, 0.7586], ["O", 0.2872, 0.7063, 0.8001], ["N", 0.715, 0.7558, 0.4889], ["Al", 0.6536, 0.0938, 0.9374], ["O", 0.6166, 0.6279, 0.4276], ["O", 0.8397, 0.3215, 0.847], ["O", 0.3814, 0.1661, 0.6167], ["O", 0.9327, 0.9517, 0.4744], ["O", 0.5936, 0.7741, 0.6072], ["O", 0.6206, 0.4646, 0.8534], ["Al", 0.8953, 0.91, 0.9168], ["O", 0.2234, 0.7518, 0.7054], ["Al", 0.2497, 0.3026, 0.8468], ["O", 0.4593, 0.1554, 0.7598], ["O", 0.789, 0.9964, 0.9517], ["O", 0.6787, 0.0165, 0.835], ["O", 0.3919, 0.3378, 0.875], ["Al", 0.493, 0.7278, 0.8912], ["O", 0.7706, 0.4608, 0.6893], ["Ga", 0.9032, 0.7369, 0.7793], ["N", 0.8848, 0.8439, 0.861], ["Al", 0.7263, 0.6587, 0.9352], ["O", 0.1025, 0.6717, 0.9879], ["Al", 0.0852, 0.8796, 0.5709], ["Al", 0.3853, 0.9863, 0.9015], ["O", 0.2297, 0.9701, 0.6658], ["O", 0.9659, 0.3274, 0.6212], ["O", 0.1887, 0.9418, 0.8365], ["Al", 0.3279, 0.246, 0.7545], ["O", 0.3729, 0.8352, 0.8814], ["O", 0.4175, 0.2948, 0.967], ["Ga", 0.8078, 0.2678, 0.6134], ["Ga", 0.006, 0.6478, 0.616], ["Al", 0.0516, 0.1856, 0.5945], ["O", 0.6388, 0.5951, 0.7761], ["Ga", 0.691, 0.396, 0.518], ["Al", 0.0975, 0.4002, 0.7542], ["N", 0.5229, 0.4862, 0.4851], ["O", 0.6009, 0.2353, 0.8194], ["Ga", 0.7914, 0.0493, 0.6991], ["O", 0.3267, 0.896, 0.6022], ["Ga", 0.4298, 0.7731, 0.5895], ["Al", 0.2673, 0.5385, 0.7911], ["O", 0.7943, 0.2068, 0.6731], ["O", 0.6926, 0.73, 0.6946], ["Al", 0.2431, 0.8138, 0.6497]]}, "definitions": "The barrier for holes is the channel's valence edge less the insulator's, and that for electrons is the insulator's conduction edge less the channel's. By our own rule, the glass's valence edge passes over one filled level for every 20 anions, which in oxides usually puts it 0.2 to 0.7 eV under the highest, and with nitrogen can put it further. Its conduction edge passes over up to as many empty levels that are spread over fewer than ten atoms.", "notes_on_the_results": {"why_null": "Most of this design's stacks have no gap, so charge can cross their interfaces and pin the line-up. The mean barriers are left null, as are those of each stack with no gap."}, "run_times": ["r²SCAN and HSE06 on the channel's crystal in our DFT code (8 atoms): 26 s on 16 vCPUs (Intel Xeon).", "melt, quench and vibrations of the glass with PET-MAD, 6 runs (126 atoms): 3,796 to 3,954 s each on 4 vCPUs (AMD EPYC).", "r²SCAN relaxation of the glass in our DFT code, 6 runs (126 atoms): 141 to 302 s each on 16 vCPUs (AMD EPYC).", "levels of the glass in our DFT code, once with HSE06 and twice with dielectric-dependent PBE0, 6 runs (126 atoms): 407 to 602 s each on 16 vCPUs (AMD EPYC).", "melt and quench of the insulator on the channel with PET-MAD, 10 runs (244 atoms): 1,131 to 1,887 s each on 16 vCPUs (AMD EPYC, Intel Xeon).", "r²SCAN relaxation of the stack in our DFT code, 10 runs (244 atoms): 132 to 351 s each on 16 vCPUs (AMD EPYC, Intel Xeon)."]}